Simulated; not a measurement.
{"material": "amorphous Ge₀.₆Mg₀.₄O₁.₆ on 4H-SiC", "family": "amorphous insulators on GaN and silicon carbide", "design": {"channel": "4H-SiC", "host": "Ge", "guest": "Mg", "share": 0.4, "nitrogen": 0}, "what": "one cell of amorphous Ge₀.₆Mg₀.₄O₁.₆", "formula": "Mg18Ge27O72", "method": "Quenched from the melt with the learned potential PET-MAD, which also gave the vibrations, and relaxed with its cell in r²SCAN (our DFT code). The gap with vibrations is from one snapshot, so its difference from the gap at rest is noisy. A gap is at Γ. It passes over one filled level for every 20 anions, and up to as many empty ones that are spread over fewer than ten atoms. The optical permittivity is from r²SCAN in VASP.", "check_against_measurements": {"summary": "Barriers for holes were compared with 18 photoemission values from three groups, mostly of simple oxides on GaN. A change of insulator within one group's values was 0.63 eV off, against 1.03 eV for predicting no change, but among the metal oxides alone it was hardly better than predicting no change. Barriers for electrons failed the same check (1.6 eV off, no better than no change), and oxynitrides, the interface's own dipole and the other properties are unchecked.", "properties": {"barrier for holes": {"bar": "missed, with an error in a change of 0.63 eV, where 0.5 was allowed and predicting no change gives 1.03", "least_change_taken_as_resolved": "0.65 eV"}}, "failed": {"barrier for electrons": "an error in a change of 1.63 eV, against a bar of 0.50 and 1.60 for predicting no change"}}, "known_limit": "Against 12 measured cases on GaN and SiC, ten of this method's conduction edges were within about 0.8 eV, as often high as low. MgO's was about 3 eV too low, and that of an oxide of Al and Ti 1.5 eV too high. So a change in the barrier for electrons between insulators was no better than predicting none.", "caveats": ["By our own rule, a cell is partly crystallised if its cations' strongest Bragg peak is over half a perfect crystal's. Glassy ones have 0.15 to 0.4 of it, and some lie between.", "The hybrid's gaps of these glasses can miss those of real films by about 2 eV either way. Silica's is 9.9 eV against a measured 8.9 (Afanas'ev and Stesmans, 2000), and MgO's barriers on GaN are 2.3 eV for holes and 0.1 for electrons, against a measured 1.2 and 2.8 (Supardan and colleagues, 2019)."], "quench_ps": 15.0, "partly_crystallised": false, "density_g_cm3": 3.787, "optical_permittivity_zz": 2.836, "gap_ev": {"r2scan": 3.162, "hse06": 4.32, "dielectric_dependent_pbe0": 6.118, "dielectric_dependent_pbe0_with_vibrations": 5.784}, "cations": {"Ge": {"anions_around": 4.222, "median_bond_angstrom": 1.762}, "Mg": {"anions_around": 4.944, "median_bond_angstrom": 2.048}}, "largest_force_left_ev_angstrom": 0.049, "structure_from_learned_potential": {"lattice_angstrom": [[11.668, 0.0, 0.0], [0.0, 11.668, 0.0], [0.0, 0.0, 11.668]], "sites_fractional": [["O", 0.7709, 0.815, 0.0806], ["O", 0.9823, 0.5521, 0.2323], ["O", 0.1954, 0.5639, 0.0824], ["O", 0.002, 0.3892, 0.4288], ["Ge", 0.4409, 0.0802, 0.5627], ["O", 0.155, 0.5942, 0.8575], ["O", 0.4744, 0.8001, 0.322], ["Ge", 0.4214, 0.8877, 0.7316], ["Mg", 0.5138, 0.0265, 0.9775], ["Ge", 0.7379, 0.6857, 0.1597], ["O", 0.1594, 0.0014, 0.2047], ["Ge", 0.4216, 0.4759, 0.9093], ["Ge", 0.0056, 0.0642, 0.9901], ["O", 0.1791, 0.3899, 0.5811], ["Ge", 0.0255, 0.4133, 0.5816], ["O", 0.4109, 0.3953, 0.4977], ["Ge", 0.6719, 0.8047, 0.808], ["Mg", 0.2826, 0.4533, 0.1871], ["Ge", 0.1214, 0.8828, 0.7843], ["Ge", 0.0994, 0.9131, 0.3195], ["O", 0.8481, 0.0484, 0.9796], ["O", 0.3562, 0.7647, 0.7722], ["O", 0.1707, 0.0634, 0.9828], ["O", 0.7076, 0.3075, 0.7537], ["Ge", 0.7482, 0.9475, 0.0233], ["Mg", 0.3261, 0.3394, 0.6728], ["O", 0.4247, 0.1013, 0.4146], ["O", 0.7987, 0.5262, 0.7771], ["O", 0.3912, 0.3935, 0.036], ["O", 0.8129, 0.2983, 0.0206], ["O", 0.0611, 0.1418, 0.5706], ["Ge", 0.1684, 0.9198, 0.0617], ["O", 0.1296, 0.3509, 0.1987], ["Mg", 0.5162, 0.7212, 0.0168], ["Mg", 0.9672, 0.5431, 0.7953], ["O", 0.0825, 0.7628, 0.7071], ["Mg", 0.7966, 0.1905, 0.8799], ["Ge", 0.4384, 0.2674, 0.116], ["O", 0.1877, 0.5208, 0.3352], ["O", 0.5026, 0.876, 0.0763], ["O", 0.5567, 0.1337, 0.6291], ["O", 0.8457, 0.1681, 0.4735], ["O", 0.6281, 0.6906, 0.8889], ["O", 0.4263, 0.0036, 0.8307], ["O", 0.3785, 0.0055, 0.2167], ["Ge", 0.1834, 0.1143, 0.6452], ["Mg", 0.132, 0.1828, 0.2082], ["O", 0.8115, 0.8144, 0.7554], ["O", 0.9903, 0.0033, 0.3659], ["O", 0.5841, 0.6644, 0.1642], ["O", 0.6179, 0.4783, 0.6127], ["O", 0.1864, 0.8458, 0.9109], ["Mg", 0.2041, 0.6761, 0.2196], ["Ge", 0.873, 0.9521, 0.7222], ["Mg", 0.8892, 0.4708, 0.11], ["O", 0.9813, 0.1807, 0.8827], ["Mg", 0.357, 0.2633, 0.3952], ["O", 0.659, 0.9275, 0.9003], ["O", 0.2081, 0.9799, 0.7063], ["O", 0.3522, 0.4767, 0.7764], ["O", 0.6013, 0.9958, 0.2905], ["Ge", 0.646, 0.1152, 0.2125], ["Ge", 0.0603, 0.4414, 0.2962], ["O", 0.6169, 0.1605, 0.8857], ["Ge", 0.8649, 0.2359, 0.1444], ["O", 0.2241, 0.928, 0.4089], ["O", 0.5683, 0.4284, 0.8891], ["O", 0.2314, 0.6352, 0.5747], ["O", 0.7667, 0.5734, 0.0655], ["O", 0.9199, 0.9462, 0.5815], ["O", 0.7885, 0.1434, 0.2371], ["O", 0.0751, 0.783, 0.2561], ["O", 0.3132, 0.1712, 0.5911], ["O", 0.5377, 0.5796, 0.4069], ["Ge", 0.4937, 0.9098, 0.2223], ["Ge", 0.5606, 0.4438, 0.4738], ["Ge", 0.49, 0.6538, 0.2872], ["Mg", 0.2776, 0.6227, 0.7358], ["O", 0.2239, 0.1679, 0.3465], ["O", 0.1613, 0.3543, 0.9396], ["Ge", 0.1212, 0.4995, 0.9713], ["Mg", 0.2544, 0.6993, 0.9688], ["O", 0.2523, 0.8029, 0.1057], ["Ge", 0.0891, 0.6838, 0.5771], ["O", 0.3698, 0.3167, 0.2382], ["Ge", 0.2987, 0.0393, 0.338], ["O", 0.0078, 0.3733, 0.741], ["O", 0.0162, 0.9232, 0.0484], ["O", 0.3636, 0.6032, 0.233], ["Ge", 0.5694, 0.2853, 0.8192], ["Mg", 0.9502, 0.6907, 0.3244], ["O", 0.7906, 0.6983, 0.2924], ["Ge", 0.0785, 0.2833, 0.8365], ["O", 0.4249, 0.2646, 0.793], ["O", 0.5768, 0.8676, 0.709], ["Mg", 0.8232, 0.3203, 0.4117], ["O", 0.4041, 0.6153, 0.9596], ["O", 0.6488, 0.0455, 0.0785], ["O", 0.4055, 0.1533, 0.0269], ["O", 0.3995, 0.9397, 0.5915], ["Mg", 0.3184, 0.1386, 0.8829], ["O", 0.6539, 0.3543, 0.408], ["O", 0.0199, 0.7415, 0.4657], ["O", 0.9732, 0.4987, 0.9636], ["Ge", 0.9448, 0.0679, 0.4946], ["O", 0.9959, 0.9616, 0.8129], ["Mg", 0.2659, 0.5018, 0.4806], ["Ge", 0.7494, 0.4313, 0.6717], ["O", 0.9943, 0.1591, 0.1151], ["O", 0.858, 0.3962, 0.5746], ["O", 0.1945, 0.2075, 0.7701], ["Mg", 0.6227, 0.0468, 0.7522], ["O", 0.5754, 0.2418, 0.1763], ["O", 0.7877, 0.0675, 0.7493], ["O", 0.8892, 0.3497, 0.2388], ["O", 0.0103, 0.561, 0.628], ["Mg", 0.7036, 0.5403, 0.9133]]}, "structure_after_r2scan": {"lattice_angstrom": [[11.903, -0.427, -0.042], [-0.427, 11.322, 0.163], [-0.042, 0.163, 11.57]], "sites_fractional": [["O", 0.7333, 0.8036, 0.0922], ["O", 0.9855, 0.5568, 0.2063], ["O", 0.2029, 0.5565, 0.085], ["O", 0.0004, 0.3825, 0.4305], ["Ge", 0.4358, 0.0822, 0.5579], ["O", 0.1684, 0.6017, 0.8496], ["O", 0.4444, 0.7742, 0.3116], ["Ge", 0.4186, 0.8868, 0.7337], ["Mg", 0.514, 0.0211, 0.97], ["Ge", 0.7313, 0.6636, 0.1735], ["O", 0.1612, 0.0025, 0.2146], ["Ge", 0.4308, 0.4774, 0.9102], ["Ge", 0.0051, 0.0686, 0.9949], ["O", 0.1955, 0.4131, 0.5672], ["Ge", 0.0434, 0.4193, 0.5751], ["O", 0.4342, 0.3844, 0.5051], ["Ge", 0.6632, 0.8042, 0.8017], ["Mg", 0.2879, 0.4344, 0.1735], ["Ge", 0.1089, 0.8868, 0.7831], ["Ge", 0.0895, 0.8987, 0.3418], ["O", 0.8465, 0.046, 0.9864], ["O", 0.3564, 0.758, 0.7885], ["O", 0.1659, 0.0733, 0.9865], ["O", 0.7163, 0.3151, 0.7674], ["Ge", 0.7394, 0.943, 0.0288], ["Mg", 0.35, 0.3495, 0.659], ["O", 0.4229, 0.0995, 0.4087], ["O", 0.8189, 0.5399, 0.7759], ["O", 0.3947, 0.3841, 0.0345], ["O", 0.821, 0.2999, 0.0246], ["O", 0.0585, 0.1648, 0.5727], ["Ge", 0.16, 0.9259, 0.0703], ["O", 0.1401, 0.3522, 0.2312], ["Mg", 0.5379, 0.7143, 0.024], ["Mg", 0.9869, 0.5724, 0.7823], ["O", 0.064, 0.7593, 0.7074], ["Mg", 0.7987, 0.1933, 0.8816], ["Ge", 0.4393, 0.2529, 0.1147], ["O", 0.1373, 0.5702, 0.3507], ["O", 0.4862, 0.8631, 0.0727], ["O", 0.5551, 0.1395, 0.6203], ["O", 0.842, 0.1615, 0.4691], ["O", 0.6251, 0.6792, 0.8814], ["O", 0.4167, 0.0018, 0.8302], ["O", 0.3742, 0.0003, 0.2133], ["Ge", 0.1817, 0.1247, 0.6357], ["Mg", 0.1128, 0.1736, 0.2459], ["O", 0.7987, 0.8159, 0.747], ["O", 0.0086, 0.0228, 0.368], ["O", 0.5777, 0.6381, 0.1787], ["O", 0.6345, 0.4784, 0.6222], ["O", 0.1826, 0.8581, 0.9059], ["Mg", 0.146, 0.6712, 0.1963], ["Ge", 0.871, 0.9573, 0.7209], ["Mg", 0.8882, 0.4677, 0.092], ["O", 0.9819, 0.1858, 0.8835], ["Mg", 0.3591, 0.2655, 0.3971], ["O", 0.6549, 0.9202, 0.9023], ["O", 0.1889, 0.9791, 0.6841], ["O", 0.365, 0.4805, 0.7745], ["O", 0.5891, 0.9776, 0.2895], ["Ge", 0.6391, 0.1062, 0.214], ["Ge", 0.0494, 0.4456, 0.2931], ["O", 0.6177, 0.1535, 0.8802], ["Ge", 0.8679, 0.23, 0.1494], ["O", 0.2247, 0.9114, 0.4095], ["O", 0.573, 0.4284, 0.8941], ["O", 0.2396, 0.6664, 0.5679], ["O", 0.7614, 0.5654, 0.0669], ["O", 0.9236, 0.9499, 0.5824], ["O", 0.7814, 0.1358, 0.2399], ["O", 0.0462, 0.7932, 0.2434], ["O", 0.3172, 0.1765, 0.5889], ["O", 0.5595, 0.5906, 0.4268], ["Ge", 0.4744, 0.896, 0.2188], ["Ge", 0.577, 0.4442, 0.483], ["Ge", 0.4862, 0.6291, 0.3035], ["Mg", 0.2829, 0.6155, 0.7264], ["O", 0.2224, 0.1588, 0.3693], ["O", 0.1622, 0.3586, 0.941], ["Ge", 0.127, 0.506, 0.9661], ["Mg", 0.2786, 0.7241, 0.9524], ["O", 0.2339, 0.8008, 0.1037], ["Ge", 0.1012, 0.706, 0.568], ["O", 0.3602, 0.2884, 0.2299], ["Ge", 0.2913, 0.0341, 0.3313], ["O", 0.0293, 0.3847, 0.7331], ["O", 0.0111, 0.9214, 0.0497], ["O", 0.3617, 0.5389, 0.2976], ["Ge", 0.5737, 0.286, 0.8209], ["Mg", 0.9514, 0.6761, 0.3286], ["O", 0.793, 0.6714, 0.3035], ["Ge", 0.088, 0.2859, 0.8302], ["O", 0.4324, 0.2646, 0.787], ["O", 0.57, 0.8739, 0.7073], ["Mg", 0.8242, 0.3227, 0.4228], ["O", 0.412, 0.6128, 0.9725], ["O", 0.6448, 0.0414, 0.0776], ["O", 0.4131, 0.1426, 0.0178], ["O", 0.3894, 0.9356, 0.5929], ["Mg", 0.3192, 0.1364, 0.879], ["O", 0.6673, 0.3666, 0.4076], ["O", 0.0319, 0.7784, 0.4583], ["O", 0.9825, 0.5112, 0.9537], ["Ge", 0.9485, 0.0772, 0.4932], ["O", 0.989, 0.961, 0.8155], ["Mg", 0.2642, 0.5396, 0.4493], ["Ge", 0.766, 0.4379, 0.6747], ["O", 0.994, 0.1598, 0.1236], ["O", 0.865, 0.3954, 0.58], ["O", 0.1972, 0.2097, 0.767], ["Mg", 0.63, 0.0549, 0.7376], ["O", 0.5735, 0.2356, 0.1798], ["O", 0.7919, 0.0731, 0.747], ["O", 0.9006, 0.3487, 0.2412], ["O", 0.0191, 0.5716, 0.6027], ["Mg", 0.7134, 0.5418, 0.9057]]}, "run_times": ["r²SCAN and HSE06 on the channel's crystal in our DFT code (8 atoms): 8 s on 16 vCPUs (Intel Xeon).", "melt, quench and vibrations of the glass with PET-MAD, 6 runs (117 atoms): 1,031 to 1,097 s each on 4 vCPUs (Intel Xeon).", "r²SCAN relaxation of the glass in our DFT code, 6 runs (117 atoms): 153 to 381 s each on 16 vCPUs (AMD EPYC, Intel Xeon).", "levels of the glass in our DFT code, once with HSE06 and twice with dielectric-dependent PBE0, 6 runs (117 atoms): 289 to 491 s each on 16 vCPUs (AMD EPYC).", "melt and quench of the insulator on the channel with PET-MAD, 10 runs (292 atoms): 1,388 to 2,058 s each on 16 vCPUs (AMD EPYC).", "r²SCAN relaxation of the stack in our DFT code, 10 runs (388 atoms): 175 to 1,020 s each on 16 vCPUs (AMD EPYC, Intel Xeon)."]}